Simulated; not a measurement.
{"formula": "Y3RhCu3", "space_group": "C2/m", "property": "relaxed structure and formation energy", "method": {"name": "r²SCAN", "program": "dft", "known_error": "On alloys and other crystals with few anions or none in our tests, it missed measured formation enthalpies by 0.05 eV per atom and volumes by 1.5% on average. Its competing phases and elements may have used any of our builds. Put on one zero, their energies agreed within 0.13 meV per atom in nine of ten, but about one magnetic run in fifty ended in another state."}, "notes": ["The hull is built from a list of measured and predicted phases of these elements, in the same method. Most of those were relaxed by a learned potential and then loosely by DFT, which in a few left the potential's cell as it was.", "In our tests the cohesive energies of 22 transition metals missed by 0.4 eV per atom on average, and a compound carries its elements' errors in proportion.", "The states at the Fermi level are averaged over about 0.1 eV.", "A label such as Y1 counts that element's sites, in the structure's order.", "The formation energy is relative to hcp Y (ferromagnetic in r²SCAN, unlike the real metal; the moments lower that metal by about 40 meV per Y atom), fcc Rh and fcc Cu.", "Our list of phases has no other structure of this formula, so none was compared."], "values": {"formation_energy_eV_per_atom": -0.376, "energy_above_hull_meV_per_atom": 62, "cohesive_energy_eV_per_atom": 4.59, "band_gap_eV": 0.0, "states_at_fermi_level_per_eV_per_atom": 0.61, "unenhanced_sommerfeld_coefficient_mJ_per_K2_per_mol_of_atoms": 1.44, "density_g_per_cm3": 6.58, "volume_Å3_per_atom": 20.19, "magnetic_order": "none", "dimensions_of_bonding": 3, "is_polar": false, "nearest_neighbours_Å": {"Rh–Cu": 2.52, "Cu–Cu": 2.55, "Y–Rh": 2.85, "Y–Cu": 2.86}, "neighbours": {"Y1": "3 Rh (2 at 2.85 and 1 at 2.95 Å), 7 Cu at 2.89 to 3.16 Å and 2 Y at 3.51 and 3.57 Å", "Y2": "7 Cu at 2.86 to 3.03 Å and 6 Y at 3.56 to 3.73 Å", "Y3": "2 Rh at 2.88 Å, 6 Cu at 2.88 to 3.28 Å and 6 Y at 3.51 to 3.73 Å", "Rh": "4 Cu (2 at 2.52, 1 at 2.57 and 1 at 2.83 Å) and 5 Y (2 at 2.85, 2 at 2.88 and 1 at 2.95 Å)", "Cu1": "3 Rh (2 at 2.52 and 1 at 2.83 Å), 1 Cu at 2.62 Å and 6 Y at 2.89 to 3.28 Å", "Cu2": "2 Cu at 2.55 and 2.58 Å (116° apart) and 7 Y at 2.86 to 3.15 Å", "Cu3": "1 Cu at 2.55 Å, 1 Rh at 2.57 Å (Cu–Cu–Rh 115°) and 7 Y at 2.88 to 3.13 Å"}, "shortest_distances_of_other_pairs_Å": {"Rh–Rh": 3.93}, "lowest_mixture_of_other_formulas": [{"formula": "Y2RhCu", "space_group": "P2_1/m", "share_of_atoms": 0.571, "formation_energy_eV_per_atom": -0.583, "structure_is_from": "OQMD"}, {"formula": "YCu2", "space_group": "Imma", "share_of_atoms": 0.429, "formation_energy_eV_per_atom": -0.244, "structure_is_from": "the Materials Project"}], "energy_above_that_mixture_meV_per_atom": 62}, "structure": {"cell": {"a": 9.994, "b": 3.93, "c": 15.004, "beta": 106.37}, "sites": [["Y", "4i", 0.0356, 0, 0.39], ["Y", "4i", 0.1068, 0, 0.9232], ["Y", "4i", 0.2458, 0, 0.2381], ["Rh", "4i", 0.2653, 0, 0.6242], ["Cu", "4i", 0.3644, 0, 0.4652], ["Cu", "4i", 0.3992, 0, 0.9241], ["Cu", "4i", 0.4697, 0, 0.7735]], "relaxed_in": "r²SCAN", "before_relaxation": {"source": "a calculated one from the Alexandria database", "space_group": "C2/m", "cell": {"a": 10.093, "b": 3.933, "c": 15.101, "beta": 106.02}, "sites": [["Y", "4i", 0.0299, 0, 0.3883], ["Y", "4i", 0.1084, 0, 0.9239], ["Y", "4i", 0.2422, 0, 0.2363], ["Rh", "4i", 0.2687, 0, 0.627], ["Cu", "4i", 0.3603, 0, 0.4675], ["Cu", "4i", 0.3985, 0, 0.9242], ["Cu", "4i", 0.4753, 0, 0.7746]]}}, "notes_on_the_results": {"notes": ["DFT reaches this structure both by itself and after a learned potential has taken the relaxation's first steps. No distortion of lower symmetry was looked for, except any that an order of spins or orbitals brings, so the crystal may be unstable against one.", "No lower state came from starting with parallel or opposed spins."]}, "run_times": {"relaxation_and_ground_state": ["The learned potential PET-MAD, first guess at the structure, which DFT may not use (14 atoms): 16 s on 4 vCPUs (Intel Xeon).", "r²SCAN single point, 4 runs (14 atoms): from 32 s (120 k-points, light settings) to 42 s (36 k-points, spin-polarised) on 4 vCPUs (Intel Xeon), summing to 2.5 min.", "r²SCAN single point, 9 runs: from 12 s (14 atoms, 120 k-points, spin-polarised, light settings) to 83 s (28 atoms, 60 k-points, spin-polarised, light settings) on 16 vCPUs, summing to 4.0 min.", "r²SCAN relaxation, 2 runs (14 atoms): 5 s (60 k-points, 4 steps) and 33 s (144 k-points, 6 steps) on 16 vCPUs.", "r²SCAN single point with band energies (14 atoms, 192 k-points, bands at 253 k-points): 51 s on 16 vCPUs (Intel Xeon).", "Together these used 1.7 vCPU-hours."]}}